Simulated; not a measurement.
{"title": "Selective deposition: the packing of a layer of CF₃COOH [trifluoroacetic acid] on bare Ru(0001)", "series": [{"series": "Selective deposition: a layer of CF₃COOH [trifluoroacetic acid] on each surface", "what_changes": "the surface"}, {"series": "Selective deposition: a layer of each inhibitor on bare Ru(0001)", "what_changes": "the inhibitor"}], "layer": "a layer of C₂O₂F₃ from CF₃COOH, held by O–Ru bonds", "equation": "CF₃COOH → C₂O₂F₃* + ½ H₂", "notation": "A star marks what is bound to the surface.", "method": {"slab": "The slab was cut from the bulk crystal, with 4 atomic layers. The lowest 2 are held at the bulk's places. Its pattern was then repeated in a wider cell. For this record DFT relaxed all but the 50 held atoms of the slab's 100 (Ru₁₀₀), in a periodic cell of 13.49 by 13.49 Å at 120° (1.57 nm²) that is 25 Å high.", "dft": "Plane-wave PAW DFT, with a cutoff of 570 eV (around which the plane waves fade out), a 2×2 mesh of k-points shifted from Γ by 0.5 and 0.5 of a step, Gaussian smearing of 0.2 eV and a dipole correction. Each gas is one molecule in a box, at the same cutoff. Structures were converged on r²SCAN+rVV10's own forces, nearly always to 0.04 eV/Å, and to 0.1 unless a doubt says otherwise, by our optimiser, in which a learned potential only chooses the next point. Each energy is then a single point with a search for lower electronic states, magnetic ones included. The values in optB88-vdW, rev-vdW-DF2 and RPBE are such single points on r²SCAN+rVV10's structures, and not those methods' own minima or saddles. RPBE has no dispersion term, so can put a state that dispersion binds, as it does a large adsorbed molecule, far too high.", "form": "Its form is the product of a first reaction on the clean face: scission of its O–H bond. Our rule on r²SCAN+rVV10's rates picked it as the likeliest to last, of the forms that were calculated. The hydrogen that it leaves on the face is taken to go as H₂, with no barrier calculated. The fragment may well go on to lose more, which this layer leaves out.", "search": "Molecules were added one at a time, from 1077 starts in all, which the potential PET-MAD (PET-MAD-S 1.6, learned from r²SCAN without spin), with D3(BJ) added, relaxed and ranked. The molecules could change their sites, and evenly spaced starts were tried too. The best were also annealed from 450 K with a second learned potential. At each listed coverage DFT took a few steps from the best few of each search, and relaxed the lowest. A lower packing may exist.", "lower_forms": "In r²SCAN+rVV10, a start from the packing of an inhibitor with other tails found the cell with 8 molecules 0.12 eV lower. DFT relaxed each such form, in which molecules or protons have moved, and perhaps some of the face's own atoms and bonds. The energies below are the lowest forms', but the structures, their other properties and the run times are the first search's."}, "known_errors": ["This method's transition states missed our check against measurements: r²SCAN+rVV10 put 18 of 19, mostly of small molecules on silicon and metals, lower against the gas than experiments do, and was off by 0.38 eV on average (76% of their mean size, or 3.7 decades in a rate at 250 °C), and rev-vdW-DF2 by 0.30 eV (59%). A second check judged r²SCAN+rVV10's mean errors by pass marks that we fixed beforehand. Its measurements are mostly of small molecules, and its desorptions mostly of weakly bound ones, near 200 K. The 55 free-energy barriers to desorption from metals were 22% off, mostly too high, which passes, but is no better than guessing one value for all (rev-vdW-DF2 was 30% off, mostly too low, and misses). Without Au and Ag r²SCAN+rVV10's error is 32%, which would miss. The 31 on bare oxides and graphite were 18% off, which passes (rev-vdW-DF2 was 29% off, and misses). The 20 prefactors of desorption were 1.5 decades off, mostly too high, which only just passes, but is no better than guessing one value for all. The 16 free-energy barriers to a first reaction on metals were 26% off, mostly too low, which misses (rev-vdW-DF2 was 26% off, mostly too low, and misses). The 14 free-energy barriers to a layer's decomposition on metals were 51% off, mostly too high, which misses, and is no better than guessing one value for all (rev-vdW-DF2 was 50% off, and misses). The worst was four times too high, in a perfect layer that left its fragments no free site, and 3 more layers gave no value. The 10 chances that a precursor reacts at a collision were 4.2 decades off, too high in 8, which misses, and is no better than guessing one value for all (rev-vdW-DF2 was 4.0 decades off, too high in 8, and misses). About half of those references are our estimates from the dose that saturates a face, whereas the calculation is for its best site. The 12 chances that H₂ or CH₄ reacts at a collision with a metal were 1.6 decades off, too high in 12, which passes (rev-vdW-DF2 was 1.0 decades off, too high in 10, and passes). The 43 full layers' densities were 27% off, which misses. On metals the outcome was right for 42 of 43 molecules that react on heating, and 18 of 27 that leave whole, which misses. Another 5 of its slowest cases hadn't ended. No rate was checked for a precursor of Mo, Ru or Hf, on a native oxide, or for any precursor on a layer.", "Of 30 random early layers that were searched again, twice as hard and from another seed, 28 (nine on conductors) were compared in r²SCAN+rVV10, as the other two had since been given another form. The full layer's count changed in 10 (36%), by one molecule in seven and by two in three, so its density is rough. At the same coverage the mean energy of adding moved by 0.05 eV on average (4% of its mean size), either way. The first molecule's moved by over 0.1 eV in five, and by 0.69 eV (32%) at most.", "Every molecule takes one form, that of the first on the clean face, and counts only if it lies about as close to the face as that. Later reactions, such as further bonds to the face or cross-links, are left out, as are the barriers to adding each molecule. The cell holds a whole number of molecules, so the density comes in steps of 0.63 per nm². A real layer has disorder and gaps that so small a cell can't show.", "Energies are electronic ones, extrapolated to no smearing, with no zero-point, thermal or entropy terms and no spin–orbit coupling. They hold for this slab and coverage, and the slab's size wasn't varied for this case.", "These are calculated steps on ideal slabs, and no forecast of whether or where a film grows, even where the methods agree. A rule that we built on such steps called 22 of 50 published cases of selective deposition rightly (44%), where always saying “no selectivity” gets 25."], "coverages": {"about": "An energy of adding is the equation's, for each molecule that was added since the row before, and is negative where that is favourable. Heights are those of each molecule's top atom above the clean face's four highest heavy atoms. The hidden share and the widest opening (a circle's diameter) are of the molecules' van der Waals spheres, seen from straight above. The spacing is the mean distance to the nearest molecule's foot. Charges are Bader's, for each molecule's largest fragment. All but the energies are r²SCAN+rVV10's.", "in_order": [{"molecules": 0, "per_nm2": 0.0, "dipole_e_Å": 0.04, "work_function_eV": 5.14}, {"molecules": 1, "per_nm2": 0.6, "energy_of_adding_eV": {"r²SCAN+rVV10": -1.59, "rev-vdW-DF2": -1.36, "optB88-vdW": -1.47, "RPBE": -0.6}, "bonds_to_the_face": {"O–Ru": {"for_each_molecule": 2.0, "mean_Å": 2.11}}, "heights_Å": [4.7], "spacing_Å": 13.5, "hidden_share": 0.12, "widest_opening_Å": 10.9, "charge_e": -0.67, "dipole_e_Å": -0.14, "work_function_eV": 5.34}, {"molecules": 2, "per_nm2": 1.3, "bonds_to_the_face": {"O–Ru": {"for_each_molecule": 2.0, "mean_Å": 2.1}}, "heights_Å": [4.7, 4.8], "spacing_Å": 3.7, "hidden_share": 0.23, "widest_opening_Å": 8.5, "charge_e": -0.65, "dipole_e_Å": -0.29, "work_function_eV": 5.5}, {"molecules": 3, "per_nm2": 1.9, "bonds_to_the_face": {"O–Ru": {"for_each_molecule": 2.0, "mean_Å": 2.1}}, "heights_Å": [4.8, 4.8, 4.8], "spacing_Å": 3.8, "hidden_share": 0.34, "widest_opening_Å": 6.5, "charge_e": -0.64, "dipole_e_Å": -0.41, "work_function_eV": 5.62}, {"molecules": 4, "per_nm2": 2.5, "bonds_to_the_face": {"O–Ru": {"for_each_molecule": 2.0, "mean_Å": 2.1}}, "heights_Å": [4.8, 4.8, 4.8, 4.8], "spacing_Å": 3.8, "hidden_share": 0.45, "widest_opening_Å": 5.4, "charge_e": -0.63, "dipole_e_Å": -0.51, "work_function_eV": 5.74}, {"molecules": 6, "per_nm2": 3.8, "bonds_to_the_face": {"O–Ru": {"for_each_molecule": 2.0, "mean_Å": 2.09}}, "heights_Å": [4.7, 4.8, 4.8, 4.8, 4.8, 4.8], "spacing_Å": 3.8, "hidden_share": 0.67, "widest_opening_Å": 5.1, "charge_e": -0.62, "dipole_e_Å": -0.67, "work_function_eV": 5.89}, {"molecules": 7, "per_nm2": 4.4, "bonds_to_the_face": {"O–Ru": {"for_each_molecule": 2.0, "mean_Å": 2.09}}, "heights_Å": [4.7, 4.7, 4.7, 4.8, 4.8, 4.8, 4.8], "spacing_Å": 3.7, "hidden_share": 0.78, "widest_opening_Å": 3.2, "charge_e": -0.61, "dipole_e_Å": -0.74, "work_function_eV": 5.96}, {"molecules": 8, "per_nm2": 5.1, "bonds_to_the_face": {"O–Ru": {"for_each_molecule": 2.0, "mean_Å": 2.1}}, "heights_Å": [4.7, 4.8, 4.8, 4.8, 4.8, 4.8, 4.8, 4.8], "spacing_Å": 3.8, "hidden_share": 0.89, "widest_opening_Å": 2.8, "charge_e": -0.61, "dipole_e_Å": -0.75, "work_function_eV": 5.95}, {"molecules": 9, "per_nm2": 5.7, "bonds_to_the_face": {"O–Ru": {"for_each_molecule": 2.0, "mean_Å": 2.09}}, "heights_Å": [4.7, 4.7, 4.7, 4.7, 4.8, 4.9, 4.9, 4.9, 4.9], "spacing_Å": 3.7, "hidden_share": 0.95, "widest_opening_Å": 2.1, "charge_e": -0.6, "dipole_e_Å": -0.86, "work_function_eV": 6.07}, {"molecules": 10, "per_nm2": 6.3, "is": "the full layer", "bonds_to_the_face": {"O–Ru": {"for_each_molecule": 2.0, "mean_Å": 2.09}}, "heights_Å": [4.7, 4.8, 4.8, 4.8, 4.8, 4.9, 4.9, 4.9, 5.0, 5.0], "spacing_Å": 3.6, "hidden_share": 0.99, "widest_opening_Å": 0.3, "charge_e": -0.59, "dipole_e_Å": -0.89, "work_function_eV": 6.09}, {"molecules": 11, "per_nm2": 7.0, "is": "one more than the full layer", "bonds_to_the_face": {"O–Ru": {"for_each_molecule": 2.0, "mean_Å": 2.09}}, "heights_Å": [4.4, 4.7, 4.7, 4.7, 4.8, 4.8, 4.8, 4.9, 4.9, 5.0, 5.0], "spacing_Å": 3.1, "hidden_share": 1.0, "widest_opening_Å": 0.3, "charge_e": -0.58, "dipole_e_Å": -0.86, "work_function_eV": 6.06}]}, "full_layer": {"criterion": "By our own criterion the layer is full once further molecules would each gain over 1.1 eV less than the first, on average. That is, roughly and within bounds of our own, how much more weakly a molecule could bind and still be taken up and stay at 200 °C.", "molecules": 10, "per_nm2": 6.3, "count_by_each_method_among_the_listed_coverages": {"r²SCAN+rVV10": 10, "rev-vdW-DF2": 9, "optB88-vdW": 10, "RPBE": 7}}, "values": [{"quantity": "the energy of adding the first molecule", "eV": {"r²SCAN+rVV10": -1.59, "rev-vdW-DF2": -1.36, "optB88-vdW": -1.47, "RPBE": -0.6}, "agreement": "The slab's 3 methods with dispersion agree on the sign, and span 0.23 eV, or 14% of r²SCAN+rVV10's value. RPBE, without dispersion, has the same sign as r²SCAN+rVV10."}, {"quantity": "the mean energy of adding a molecule, up to the full layer", "eV": {"r²SCAN+rVV10": -1.68, "rev-vdW-DF2": -1.3, "optB88-vdW": -1.48, "RPBE": 0.06}, "agreement": "The slab's 3 methods with dispersion agree on the sign, and span 0.38 eV, or 23% of r²SCAN+rVV10's value. RPBE, without dispersion, has the opposite sign to r²SCAN+rVV10."}], "notes": ["On a 3×3 mesh of k-points, r²SCAN+rVV10 moves the first molecule's energy by +0.01 eV (1%).", "On a 3×3 mesh of k-points, r²SCAN+rVV10 moves the full layer's mean energy by +0.00 eV (0%)."], "structure": {"about": "The full layer as r²SCAN+rVV10 relaxed it, in Å, without the hydrogens on carbon. The vacuum lies along +z.", "cell_in_the_plane": [[13.49, 0.0], [-6.74, 11.68]], "molecules": ["O 10.78 -1.38 14.37; C 10.34 -0.36 14.93; O 9.71 0.60 14.40; C 10.74 -0.16 16.42; F 9.73 -0.20 17.27; F 11.61 -1.09 16.78; F 11.33 1.04 16.51", "O 6.83 5.67 14.42; C 7.42 6.63 14.94; O 7.90 7.65 14.36; C 7.65 6.64 16.47; F 6.98 7.63 17.06; F 7.31 5.50 17.04; F 8.96 6.87 16.69", "O 0.09 -1.33 14.41; C 0.71 -0.37 14.93; O 1.19 0.64 14.36; C 0.95 -0.39 16.46; F 0.29 0.59 17.07; F 0.62 -1.54 17.00; F 2.26 -0.17 16.67", "O -2.73 7.99 14.36; C -3.18 9.01 14.92; O -3.82 9.95 14.39; C -2.75 9.20 16.40; F -3.75 9.19 17.27; F -1.90 8.25 16.75; F -2.14 10.38 16.47", "O 0.16 3.27 14.40; C 0.73 4.25 14.92; O 1.23 5.25 14.34; C 0.92 4.28 16.45; F 0.24 5.29 16.98; F 0.54 3.15 17.02; F 2.22 4.49 16.70", "O 0.09 8.01 14.41; C 0.69 8.97 14.94; O 1.17 9.98 14.36; C 0.93 8.95 16.47; F 0.27 9.93 17.08; F 0.59 7.80 17.01; F 2.24 9.17 16.67", "O 4.05 0.95 14.36; C 3.60 1.97 14.92; O 2.98 2.92 14.38; C 3.97 2.17 16.41; F 2.93 2.17 17.23; F 4.81 1.23 16.82; F 4.58 3.36 16.50", "O 4.05 5.63 14.36; C 3.57 6.64 14.92; O 2.93 7.58 14.39; C 3.96 6.84 16.41; F 2.94 6.83 17.25; F 4.82 5.90 16.79; F 4.57 8.03 16.49", "O 6.85 1.03 14.41; C 7.49 1.97 14.94; O 8.02 2.96 14.37; C 7.69 1.93 16.47; F 7.02 2.92 17.07; F 7.30 0.77 16.99; F 8.99 2.10 16.74", "O 11.89 5.39 14.39; C 10.77 5.23 14.93; O 9.64 5.30 14.37; C 10.79 4.79 16.41; F 11.28 5.73 17.21; F 9.58 4.46 16.84; F 11.56 3.70 16.49"], "atoms_of_the_face_that_they_are_bonded_to": "Ru 9.47 0.76 12.31; Ru 6.75 0.80 12.32; Ru 4.05 0.78 12.30; Ru 1.33 0.77 12.29; Ru 8.10 3.11 12.31; Ru 2.73 3.09 12.30; Ru -0.01 3.11 12.32; Ru 9.46 5.44 12.29; Ru 6.74 5.46 12.32; Ru 4.05 5.46 12.30; Ru 1.33 5.43 12.30; Ru -1.38 5.46 12.30; Ru 8.06 7.78 12.29; Ru 2.72 7.76 12.31; Ru 0.00 7.80 12.32; Ru -2.70 7.81 12.29; Ru 6.74 10.14 12.32; Ru 4.05 10.13 12.30; Ru 1.33 10.11 12.30; Ru -4.02 10.10 12.30"}, "run_times": ["search for a layer's packing with the learned potential PET-MAD and D3(BJ), 11 runs (107 to 177 atoms): 196 to 737 s each on 32 vCPUs (AMD EPYC, Intel Xeon).", "r²SCAN+rVV10 relaxation, with the learned potential PET-MAD choosing the steps, 3 runs (100 to 163 atoms): 107 to 711 s each on 16 vCPUs (AMD EPYC, Intel Xeon).", "r²SCAN+rVV10 single point, with a search for lower electronic states, 13 runs (100 to 177 atoms): 1,222 to 7,146 s each on 16 vCPUs (AMD EPYC, Intel Xeon).", "anneals by molecular dynamics, and relaxations with a learned potential, and not DFT, 10 runs (107 to 177 atoms): 116 to 160 s each on one shared H100.", "r²SCAN+rVV10 start of a relaxation, with the learned potential PET-MAD choosing the steps, 48 runs (107 to 177 atoms): 138 to 1,786 s each on 16 vCPUs (AMD EPYC, Intel Xeon).", "r²SCAN+rVV10 relaxation of a molecule in the DFT code, with the learned potential PET-MAD choosing the steps, 2 runs (2 to 8 atoms): 24 to 36 s each on 8 vCPUs (AMD EPYC, Intel Xeon).", "r²SCAN+rVV10 single point of a molecule in the DFT code, with a search for lower electronic states, 2 runs (2 to 8 atoms): 29 to 43 s each on 8 vCPUs (AMD EPYC, Intel Xeon).", "search for a layer's weakest molecule with the learned potential PET-MAD and D3(BJ) (170 atoms): 107 s on 16 vCPUs (AMD EPYC).", "rev-vdW-DF2 single point, with a search for lower electronic states, 11 runs (100 to 177 atoms): 806 to 3,401 s each on 16 vCPUs (AMD EPYC, Intel Xeon).", "optB88-vdW single point, with a search for lower electronic states, 11 runs (100 to 177 atoms): 659 to 3,450 s each on 16 vCPUs (AMD EPYC, Intel Xeon).", "RPBE single point, with a search for lower electronic states, 11 runs (100 to 177 atoms): 720 to 3,010 s each on 16 vCPUs (AMD EPYC, Intel Xeon).", "rev-vdW-DF2 single point of a molecule in the DFT code, with a search for lower electronic states, 2 runs (2 to 8 atoms): 18 to 44 s each on 8 vCPUs (AMD EPYC, Intel Xeon).", "optB88-vdW single point of a molecule in the DFT code, with a search for lower electronic states, 2 runs (2 to 8 atoms): 18 to 43 s each on 8 vCPUs (AMD EPYC, Intel Xeon).", "RPBE single point of a molecule in the DFT code, with a search for lower electronic states, 2 runs (2 to 8 atoms): 11 to 14 s each on 8 vCPUs (AMD EPYC, Intel Xeon).", "r²SCAN+rVV10 single point, with a search for lower electronic states, 3 runs (100 to 170 atoms): 1,286 to 2,445 s each on 32 vCPUs (AMD EPYC, Intel Xeon)."]}